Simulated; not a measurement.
{"formula": "BaPbSn2Cl8", "space_group": "P-1", "property": "orbital make-up of the electronic states", "method": {"name": "r²SCAN+rVV10, with Löwdin's projections of the states", "program": "our DFT code", "known_error": "In our tests on 61 crystals, our DFT code and VASP agreed within 0.05 eV on a centre and 1 point on a share nine times in ten, but another choice of orbitals often changes a share by 10 to 60% of itself, and typically moves a centre by 0.1 eV, or by 0.3 for an early metal's d and 0.7 for a metal's p."}, "notes": ["Our DFT code projects the states on free atoms' orbitals, made orthogonal by Löwdin's method, and our own script averages over energy, so counts and shares are approximate.", "A shell's centre is the mean energy of the middle 80% of its filled states, over all its element's atoms, and its marks are the means around their 10% and 90% points. Its count includes its share of the bonds, so a formally empty shell has one too.", "Energies are from the valence-band top, and states are counted down to −17 eV. A shell may have gaps between its marks, so its centre is a mean and needn't be a level. Weight in a distant band can pull a mark far out, and the centre too.", "The shares of the highest filled and the lowest empty state are means over any states that are degenerate with them. Those within 0.3 eV can differ, since a flatter band nearby can outweigh that state.", "The rest of the states lies in shells that aren't named, such as most elements' outer s, or in no orbital, as between the atoms. Most metals' empty p shells aren't projected on, so their neighbours' counts and shares take in part of that weight.", "The empty d shell of Ba is projected on for the shares, and not for the counts.", "The d shell of Ba is wide enough to take in part of the neighbours' states, so its weight in the filled states can be too high.", "These states are calculated without spin–orbit coupling, which would split Ba 5p, Pb 6p and Sn 5p.", "The remaining notes are on the crystal's structure and ground state.", "Without spin–orbit coupling, the gap in r²SCAN+rVV10 of a halide of Tl or Pb is typically about 10% too narrow.", "With spin–orbit coupling a gap in r²SCAN+rVV10 is usually too narrow, so it needn't be nearer the real one than the gap without."], "values": {"filled_shells": {"Ba 5p": {"electrons_per_atom": 6.0, "centre_eV": -11.59, "lower_mark_eV": -12.1, "upper_mark_eV": -11.5}, "Pb 6s": {"electrons_per_atom": 2.0, "centre_eV": -6.36, "lower_mark_eV": -8.0, "upper_mark_eV": -0.9}, "Pb 6p": {"electrons_per_atom": 1.2, "centre_eV": null, "lower_mark_eV": null, "upper_mark_eV": -2.0}, "Sn 5s": {"electrons_per_atom": 1.9, "centre_eV": -4.17, "lower_mark_eV": -7.8, "upper_mark_eV": -0.2}, "Sn 5p": {"electrons_per_atom": 1.4, "centre_eV": null, "lower_mark_eV": null, "upper_mark_eV": -1.0}, "Cl 3p": {"electrons_per_atom": 5.5, "centre_eV": -2.2, "lower_mark_eV": -3.9, "upper_mark_eV": -1.1}}, "shares_within_0.3_eV_of_the_valence_band_top_percent": {"Cl 3p": 57, "Sn 5s": 30, "Sn 5p": 9, "Pb 6s": 2, "Pb 6p": 1, "Ba 5d": 1, "the rest": 1}, "shares_within_0.3_eV_of_the_conduction_band_bottom_percent": {"Sn 5p": 44, "Pb 6p": 31, "Cl 3p": 7, "Ba 5d": 2, "Sn 5s": 1, "the rest": 14}, "shares_of_the_highest_filled_state_percent": {"Cl 3p": 59, "Sn 5s": 27, "Sn 5p": 8, "Pb 6s": 4, "the rest": 1}, "shares_of_the_lowest_empty_state_percent": {"Sn 5p": 52, "Pb 6p": 27, "Cl 3p": 6, "Sn 5s": 1, "Ba 5d": 1, "the rest": 14}}, "structure": {"cell": {"a": 6.007, "b": 6.846, "c": 9.255, "alpha": 90.81, "beta": 91.27, "gamma": 90.68}, "sites": [["Ba", "1a", 0, 0, 0], ["Pb", "1b", 0, 0, 0.5], ["Sn", "2i", 0.5261, 0.5069, 0.2568], ["Cl", "2i", 0.2132, 0.2, 0.2674], ["Cl", "2i", 0.2876, 0.1133, 0.7437], ["Cl", "2i", 0.2658, 0.6573, 0.4473], ["Cl", "2i", 0.265, 0.6306, 0.0517]], "relaxed_in": "r²SCAN+rVV10", "starting_structure": "a calculated one from the Alexandria database"}, "ground_state": {"method": "r²SCAN+rVV10", "program": "our DFT code", "energy_above_hull_meV_per_atom": 77, "magnetic_order": "none"}, "notes_on_the_results": {"notes": ["Part of Pb 6p lies far down, among the s bands, which pull its lower mark down to −14.6 eV, and can pull its centre too, which comes out at −4.77 eV, so neither is given as a value.", "Part of Sn 5p lies far down, among the s bands, which pull its lower mark down to −14.6 eV, and can pull its centre too, which comes out at −4.53 eV, so neither is given as a value.", "The highest energy at which Ba 5p holds most of the states is −11.52 eV, and the next band begins 4.00 eV above that."]}, "run_times": {"this_property": ["Our DFT code, r²SCAN+rVV10 single point with density of states, 2 runs (12 atoms, 48 k-points, 432-point k-mesh for the density of states): 40 to 67 s each on 16 vCPUs (Intel Xeon).", "Of these, the runs added for the analysis of the shells (methods run: r²SCAN+rVV10) used 11 vCPU-minutes.", "Of these, the runs added for the analysis of the band edges (methods run: r²SCAN+rVV10) used 18 vCPU-minutes.", "A calculation may also rest on runs that weren't added for it."]}}